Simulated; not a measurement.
{"material": "amorphous In₄₇Zn₃₀W₁₄Sn₉ oxide", "family": "amorphous oxide semiconductors", "design": {"base": "In", "second": "Sn", "second_percent": 9, "third": "W", "third_percent": 14, "fourth": "Zn", "fourth_percent": 30}, "nominal_atomic_percent": {"In": 18.04, "O": 61.61, "Sn": 3.45, "W": 5.37, "Zn": 11.52}, "method": "One cell of this glass, which learned potentials quenched from the melt and DFT then relaxed. One cell's values scatter about the glass's. Springs kept the hot anions from pairing. So fast a quench leaves more disorder than a real glass has, and the composition may really crystallise or unmix. VASP then calculated the cells in r²SCAN+rVV10 at one k-point, without spin. A cell counts as relaxed if no force is over 0.15 eV/Å. A learned potential proposes how the ions follow a strain or a field, and directions in which it slides are pinned. That can leave one cell's modulus a fifth too high. The moduli are Voigt's averages, an upper bound. Neighbours are counted within 1.32 times the cation's usual distance to its three nearest anions, and their means are over the cations. The mean bond length averages each kind of bond's median. The formation energy is from the elements' crystals and molecules, whose runs had their own cutoff and k-meshes, with no correction. The electrons' responses are plain r²SCAN's. ε∞ is from our DFT code, by perturbation theory on a 3×3×3 mesh, with the cells as VASP had relaxed them. The ions' part of κ is VASP's, with Born charges from a finite field at one k-point. The spectrum is VASP's, of independent electrons on a 3×3×3 mesh, with the empty bands raised by HSE06's shift. Tauc's line is fitted where α is 30,000 to 200,000 per cm, and no gap is given where it ends well below the cells' lowest transitions. The index is at 633 nm, from our DFT code's ε∞, with that spectrum's dispersion.", "check_against_measurements": {"summary": "Against measurements on dense films and bulk glasses of oxides and oxynitrides, this method's mean error, and its root-mean-square error in a change, were: density 1% low and 5% (45 cases); Young's modulus 18% low and 21% (29 cases); index 1% high and 3% (34 cases); dielectric constant κ 3% low and 37% (76 cases); Tauc gap 13% low and 23% (31 cases, and 1 with no value). Over amorphous materials of all sorts, they were 1% high and 2% for 50 bond lengths, and 1% high and 13% for 53 coordination numbers. No formation energy or thermal conductivity was compared. Those cases had ε∞ from VASP's finite field at one k-point, so the index and κ with our DFT code's ε∞ haven't been compared with measurements.", "properties": {"density": {"bar": "met", "least_change_taken_as_resolved": "12%"}, "Young's modulus": {"bar": "missed, with an error in a change of 21% (23% among films), against a bar of 11% and 64% for predicting no change", "least_change_taken_as_resolved": "26%"}, "refractive index": {"bar": "missed, with an error in a change of 4.1% among films, against a bar of 3.5% and 19% for predicting no change", "least_change_taken_as_resolved": "7%"}, "dielectric constant κ": {"bar": "missed, with an error in a change of 37% (45% among films), against a bar of 15% and 90% for predicting no change", "least_change_taken_as_resolved": "57%"}, "mean bond length": {"bar": "missed, with an error in a change of 2.7% among films, against a bar of 2% and 22% for predicting no change", "least_change_taken_as_resolved": "4%"}, "mean coordination number": {"bar": "missed, with an error in a change of 13% (15% among films), against a bar of 10% and 69% for predicting no change", "least_change_taken_as_resolved": "17%"}}}, "atoms_in_the_cell": {"In": 18, "O": 62, "Sn": 3, "W": 6, "Zn": 11}, "density_g_per_cm3": 6.659, "youngs_modulus_gpa": 100.07, "mean_coordination": 5.395, "mean_bond_length_angstrom": 2.071, "formation_energy_ev_per_atom": -1.866, "static_dielectric_constant": 19.505, "refractive_index": 2.105, "tauc_gap_ev": 3.339, "bulk_modulus_gpa": 99.623, "shear_modulus_gpa": 37.547, "electronic_dielectric_constant": 4.228, "hse06_gap_between_levels_at_gamma_ev": 3.204, "failures": [], "structure_from_the_learned_potential": {"cubic_cell_side_angstrom": 10.967, "positions_angstrom": {"In": [[6.934, 6.576, 5.395], [7.399, 9.471, 0.174], [2.163, 7.983, 9.392], [8.44, 9.721, 4.326], [2.145, 5.368, 2.915], [2.527, 4.965, 10.713], [10.353, 3.773, 8.822], [3.079, 2.014, 3.039], [10.439, 6.556, 4.037], [0.427, 0.227, 3.901], [5.133, 6.788, 1.839], [10.463, 6.097, 0.303], [9.408, 1.223, 6.846], [3.992, 8.586, 6.684], [7.103, 9.114, 7.62], [7.648, 6.388, 10.183], [6.104, 0.872, 6.167], [1.727, 6.34, 6.194]], "O": [[5.928, 4.653, 1.043], [1.001, 4.974, 4.702], [8.976, 10.703, 10.137], [0.502, 4.028, 10.584], [1.91, 10.111, 5.236], [1.982, 3.522, 1.51], [6.199, 10.413, 9.675], [5.25, 10.128, 7.119], [2.933, 0.663, 7.902], [4.276, 8.84, 4.692], [3.471, 5.782, 1.4], [0.364, 4.939, 7.287], [3.988, 3.455, 10.115], [7.481, 2.506, 6.07], [4.442, 1.81, 5.243], [8.711, 5.296, 4.024], [10.032, 10.679, 5.454], [9.443, 5.602, 9.308], [2.72, 3.418, 6.729], [9.769, 8.41, 0.296], [8.038, 8.355, 9.307], [7.006, 10.844, 1.632], [3.787, 8.48, 2.038], [8.655, 2.608, 8.498], [3.817, 9.174, 9.034], [8.578, 5.729, 0.954], [8.153, 5.315, 6.628], [6.303, 4.453, 4.792], [2.232, 7.335, 4.062], [5.344, 1.454, 8.277], [1.529, 1.864, 4.735], [3.839, 0.633, 10.541], [9.808, 3.039, 5.305], [6.764, 10.918, 4.414], [9.846, 2.325, 1.156], [0.303, 6.049, 2.244], [7.741, 0.154, 7.454], [1.231, 1.224, 2.108], [10.798, 7.394, 5.881], [3.508, 3.965, 3.721], [3.645, 10.922, 3.155], [9.639, 10.786, 2.766], [7.943, 8.354, 5.869], [6.398, 7.034, 3.44], [6.394, 5.138, 9.193], [2.071, 8.108, 7.274], [5.742, 7.36, 7.188], [9.224, 8.077, 3.177], [6.542, 7.627, 0.586], [6.758, 2.278, 10.677], [7.906, 2.65, 3.268], [1.182, 9.467, 2.791], [3.824, 5.859, 6.176], [10.629, 10.472, 8.017], [4.831, 2.18, 1.781], [10.46, 7.915, 8.496], [0.241, 2.183, 7.521], [1.324, 6.669, 10.637], [5.289, 3.886, 7.302], [0.919, 1.441, 10.295], [3.378, 6.145, 9.142], [0.896, 9.579, 10.144]], "Sn": [[4.894, 5.727, 8.013], [0.817, 3.375, 5.946], [4.369, 3.882, 5.483]], "W": [[2.906, 9.02, 3.482], [8.081, 3.66, 4.685], [5.374, 3.135, 0.378], [0.606, 2.354, 0.795], [4.51, 10.915, 9.108], [10.173, 9.319, 9.564]], "Zn": [[8.42, 1.15, 2.019], [7.636, 1.065, 9.31], [1.137, 0.673, 8.543], [7.976, 6.723, 2.402], [3.786, 2.662, 8.19], [7.328, 3.908, 7.804], [9.723, 6.348, 7.368], [2.852, 0.758, 5.896], [10.426, 9.123, 1.943], [0.374, 9.282, 6.38], [5.561, 10.942, 2.896]]}}, "structure_relaxed_by_dft": {"cubic_cell_side_angstrom": 10.931, "positions_angstrom": {"In": [[6.895, 6.579, 5.379], [7.385, 9.428, 0.172], [2.121, 7.953, 9.369], [8.398, 9.689, 4.292], [2.149, 5.374, 2.907], [2.526, 4.944, 10.697], [10.317, 3.755, 8.791], [3.054, 2.028, 3.019], [10.454, 6.57, 4.022], [0.418, 0.237, 3.88], [5.131, 6.805, 1.822], [10.417, 6.087, 0.3], [9.385, 1.218, 6.815], [3.97, 8.55, 6.634], [7.074, 9.095, 7.611], [7.61, 6.359, 10.149], [6.085, 0.877, 6.144], [1.714, 6.323, 6.199]], "O": [[5.934, 4.644, 1.062], [1.008, 4.957, 4.694], [8.951, 10.674, 10.106], [0.531, 3.993, 10.527], [1.93, 10.068, 5.211], [1.983, 3.496, 1.504], [6.202, 10.335, 9.592], [5.204, 10.102, 7.076], [2.939, 0.642, 7.885], [4.279, 8.746, 4.64], [3.497, 5.744, 1.404], [0.368, 4.919, 7.273], [3.994, 3.434, 10.104], [7.426, 2.533, 6.059], [4.436, 1.816, 5.202], [8.712, 5.295, 4.008], [10.0, 10.645, 5.428], [9.396, 5.569, 9.275], [2.723, 3.402, 6.709], [9.703, 8.359, 0.301], [8.089, 8.322, 9.249], [6.979, 10.801, 1.616], [3.738, 8.452, 1.997], [8.632, 2.586, 8.465], [3.791, 9.137, 9.035], [8.533, 5.682, 0.945], [8.117, 5.281, 6.586], [6.269, 4.486, 4.754], [2.162, 7.323, 4.057], [5.352, 1.446, 8.246], [1.526, 1.859, 4.719], [3.883, 0.64, 10.538], [9.775, 3.021, 5.296], [6.735, 10.895, 4.39], [9.791, 2.357, 1.168], [0.282, 5.964, 2.231], [7.725, 0.152, 7.406], [1.217, 1.225, 2.097], [10.751, 7.376, 5.884], [3.496, 3.968, 3.708], [3.609, 10.885, 3.152], [9.593, 10.766, 2.744], [7.908, 8.341, 5.85], [6.403, 7.062, 3.409], [6.354, 5.1, 9.182], [2.058, 8.107, 7.255], [5.728, 7.348, 7.2], [9.203, 8.053, 3.171], [6.417, 7.623, 0.449], [6.781, 2.27, 10.676], [7.856, 2.653, 3.269], [1.159, 9.444, 2.774], [3.816, 5.866, 6.152], [10.599, 10.407, 7.983], [4.855, 2.148, 1.825], [10.499, 7.839, 8.5], [0.255, 2.164, 7.497], [1.334, 6.658, 10.668], [5.272, 3.882, 7.272], [0.855, 1.374, 10.266], [3.317, 6.106, 9.089], [0.869, 9.528, 10.17]], "Sn": [[4.87, 5.713, 8.003], [0.821, 3.364, 5.926], [4.361, 3.883, 5.458]], "W": [[2.889, 9.012, 3.459], [8.052, 3.674, 4.684], [5.382, 3.119, 0.408], [0.585, 2.349, 0.778], [4.49, 10.866, 9.077], [10.123, 9.272, 9.525]], "Zn": [[8.374, 1.176, 2.0], [7.597, 1.058, 9.272], [1.141, 0.662, 8.512], [7.994, 6.615, 2.445], [3.801, 2.665, 8.182], [7.296, 3.886, 7.795], [9.676, 6.336, 7.346], [2.868, 0.753, 5.865], [10.381, 9.11, 1.916], [0.385, 9.251, 6.353], [5.533, 0.033, 2.869]]}}, "run_times": ["r²SCAN response to a field in our DFT code, 3 runs (99 to 101 atoms): 33 to 36 s each on one H100."]}